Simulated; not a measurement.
{"formula": "Li2ScInO4", "space_group": "P2/m", "property": "band gap", "method": {"name": "HSE06, without phonons or spin–orbit coupling, but for the values that name the coupling", "program": "dft", "known_error": "In our tests on crystals other than halides to which it gave 4 to 6 eV, HSE06 missed 14 measured band gaps by 0.4 eV on average, nearly always too narrow, and 28 edges of absorption by as much, either way."}, "structure": {"cell": {"a": 5.277, "b": 3.136, "c": 5.416, "beta": 110.11}, "sites": [["Li", "1a", 0, 0, 0], ["Li", "1f", 0, 0.5, 0.5], ["Sc", "1e", 0.5, 0.5, 0], ["In", "1g", 0.5, 0, 0.5], ["O", "2m", 0.2666, 0, 0.7655], ["O", "2n", 0.262, 0.5, 0.2486]], "relaxed_in": "r²SCAN", "starting_structure": "a calculated one from the Alexandria database"}, "values": {"band_gap_eV": 5.03, "gap_type": "direct", "valence_top_at": "Γ", "conduction_bottom_at": "Γ", "least_direct_gap_eV": 5.03, "band_gap_with_spin_orbit_eV": 5.03}, "ground_state": {"method": "r²SCAN", "program": "dft", "energy_above_hull_meV_per_atom": 54, "band_gap_eV": 4.08, "magnetic_order": "none"}, "notes_on_the_results": {"notes": ["Spin–orbit coupling doesn't change the gap in r²SCAN on this structure, and so is taken not to change HSE06's."]}, "run_times": {"this_property": ["HSE06 single point with band energies (8 atoms, 54 k-points, bands at 5 k-points): 11 s on 16 vCPUs (Intel Xeon).", "r²SCAN+SOC single point with band energies (8 atoms, 120 k-points, with a search for the band edges over many further k-points): 6 s on 16 vCPUs (Intel Xeon).", "Together these used 4.5 vCPU-minutes.", "Of these, the runs added for a study of the band edges with spin–orbit coupling (methods run: r²SCAN+SOC) used 96 vCPU-seconds.", "A calculation may also rest on runs that weren't added for it."]}}